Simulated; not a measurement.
{"formula": "RbHoSe2", "space_group": "R-3m", "property": "Seebeck coefficient against doping and temperature", "of": {"carriers": "electrons"}, "method": {"name": "Boltzmann equation at a constant relaxation time, on HSE06's bands without spin–orbit coupling, as our own script fitted them to its levels and r²SCAN's", "program": "Our DFT code and BoltzTraP2 26.3.1", "known_error": "In our only tests with gaps over 1 eV in r²SCAN, on three oxides and TiCoSb, whose gaps reach 2.2 eV, it fell short of all 14 measured coefficients, typically by a third. Those tests were with spin–orbit coupling."}, "notes": ["BoltzTraP2 interpolated the bands from 323 k-points that symmetry leaves distinct, and misses further points near the edges by about 2 meV.", "Each mass is that of one parabolic band with as many electrons and the same conductivity or Seebeck coefficient.", "The values without an axis are for grains of all orientations side by side.", "While one sign of carrier conducts, the coefficient depends on how the relaxation time changes with energy, and not on its length. The second set of values has scattering in proportion to the density of states, which in doped crystals missed measurements by more, nearly always falling short, and sometimes had the wrong sign.", "The highest power factor is sought among the dopings of 10¹⁷ to 10²¹ per cm³ that give the coefficient the carriers' own sign, and leave the Fermi level within 0.5 eV of the gap.", "Doping only moves the Fermi level in the static crystal's bands, which is crude at 10²¹ per cm³. Phonon drag and polarons are left out, and whether the crystal can be so doped or so heated isn't calculated.", "The remaining notes are on the crystal's structure and ground state.", "Ho is calculated as trivalent, with its 4f electrons held in the core, so their moment and levels are left out. Its PAW file is pslibrary's, regenerated with an added f projector that was set by agreement with VASP.", "The gap in r²SCAN+rVV10 is usually too narrow, but the 4f levels that are left out, above all Pr's and Tb's, can really lie inside a wide gap, and make the real one narrower still."], "caution": "Some of these results are doubtful; see the notes after them.", "values": {"net_doping_per_cm3": [1e+18, 1e+19, 1e+20, 1e+21], "seebeck_coefficient_microvolt_per_K": {"300 K": [-524, -327, -147, -40], "600 K": [-615, -417, -226, -77], "900 K": [-669, -471, -277, -111]}, "seebeck_coefficient_with_scattering_by_density_of_states_microvolt_per_K": {"300 K": [-473, -278, -108, -19], "600 K": [-564, -366, -178, -41], "900 K": [-615, -417, -224, -66]}, "seebeck_coefficient_by_axis_microvolt_per_K": {"a": {"300 K": [-524, -328, -148, -41], "600 K": [-617, -419, -228, -81], "900 K": [-673, -475, -281, -117]}, "c": {"300 K": [-521, -325, -144, -34], "600 K": [-609, -411, -219, -63], "900 K": [-656, -458, -263, -87]}}, "conductivity_over_relaxation_time_1e18_per_ohm_m_s": {"300 K": [0.058, 0.58, 5.7, 50], "600 K": [0.055, 0.55, 5.5, 49], "900 K": [0.053, 0.53, 5.2, 48]}, "conductivity_over_relaxation_time_by_axis_1e18_per_ohm_m_s": {"a": {"300 K": [0.065, 0.65, 6.4, 59], "600 K": [0.063, 0.63, 6.3, 58], "900 K": [0.061, 0.61, 6.1, 57]}, "c": {"300 K": [0.042, 0.42, 4.1, 33], "600 K": [0.039, 0.39, 3.8, 31], "900 K": [0.036, 0.36, 3.5, 29]}}, "fermi_level_above_the_conduction_band_bottom_eV": {"300 K": [-0.09, -0.03, 0.05, 0.26], "600 K": [-0.24, -0.12, 0.01, 0.25], "900 K": [-0.41, -0.23, -0.04, 0.24]}, "conductivity_mass_in_electron_masses": {"300 K": [0.49, 0.49, 0.5, 0.56], "600 K": [0.51, 0.51, 0.52, 0.57], "900 K": [0.53, 0.53, 0.54, 0.59]}, "seebeck_mass_in_electron_masses": {"300 K": [1.3, 1.3, 1.3, 1.3], "600 K": [1.3, 1.3, 1.3, 1.3], "900 K": [1.3, 1.3, 1.3, 1.4]}, "highest_power_factor_over_relaxation_time_1e10_W_per_m_K2_s": {"300 K": 12, "600 K": 34, "900 K": 60}, "doping_at_that_power_factor_per_cm3": {"300 K": 1e+20, "600 K": 3e+20, "900 K": 6e+20}, "seebeck_coefficient_at_that_power_factor_microvolt_per_K": {"300 K": -129, "600 K": -136, "900 K": -138}, "gap_of_these_bands_eV": 2.72}, "structure": {"cell": {"a": 4.168, "c": 23.672}, "sites": [["Rb", "3a", 0, 0, 0], ["Ho", "3b", 0, 0, 0.5], ["Se", "6c", 0, 0, 0.2321]], "relaxed_in": "r²SCAN+rVV10", "starting_structure": "a measured one from the Crystallography Open Database"}, "ground_state": {"method": "r²SCAN+rVV10", "program": "our DFT code", "energy_above_hull_meV_per_atom": 0, "magnetic_order_without_4f_moments": "none"}, "notes_on_the_results": {"notes": ["The bands are r²SCAN's, corrected by a fit to HSE06's own levels at 56 k-points. Near the edges the fit misses a point that is left out of it by about 1 meV, on average.", "The bands have a gap of 2.72 eV, against a gap of 2.29 eV in r²SCAN. The 4f electrons of Ho are held in the core. That leaves out their moments, which would scatter the carriers, and their levels, which may lie in the gap and trap them.", "Within 0.3 eV of their bottom, the conduction bands have minima at the zone-boundary point k = (0, 0.5, 1) (3 valleys). Here k is in the reciprocal axes of the conventional cell. Valleys with a barrier of under 15 meV between them count as one.", "These bands leave out spin–orbit coupling, which our DFT code can't give with the PAW files that we made to hold 4f in the core. It would change the coefficient wherever it splits or moves a band's edge. In VASP's r²SCAN, the bands have a gap of 2.14 eV with it, and a gap of 2.31 eV without."]}, "run_times": {"this_property": ["Our DFT code, r²SCAN single point, 2 runs (4 atoms): 5 s (100 k-points) and 8 s (392 k-points) on 4 vCPUs (AMD EPYC).", "Our DFT code, r²SCAN single point with band energies, 7 runs (4 atoms, 100 k-points): from 5 s (bands at 7 k-points) to 13 s (bands at 152 k-points) on 4 vCPUs (AMD EPYC), summing to 56 s.", "Gaussian-process model of a hybrid's correction to the bands, 3 runs: 1 s each on 4 vCPUs (AMD EPYC), summing to 3 s.", "Our DFT code, HSE06 single point with band energies, 2 runs (4 atoms, 49 k-points, light settings): 66 s (bands at 20 k-points) and 1.8 min (bands at 28 k-points) on 16 vCPUs (AMD EPYC).", "BoltzTraP2, band interpolation and Boltzmann transport (4 atoms, 4 bands, 323 irreducible k-points): 5 s on 4 vCPUs (AMD EPYC).", "BoltzTraP2, band interpolation and search for valleys (4 atoms, 4 bands, 323 irreducible k-points): 5 s on 4 vCPUs (AMD EPYC).", "Together these used 52 vCPU-minutes."]}}